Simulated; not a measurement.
{"formula": "GeO2", "space_group": "P3_121", "property": "a dopant's or impurity's charge states, levels and formation energy", "of": {"defect": "interstitial P"}, "series": ["Guests between the atoms in GeO2 (P3_121)", "P between the atoms in different crystals"], "results": {"r²SCAN": {"method": {"name": "r²SCAN supercell at one k-point, searched from several starting structures in PBEsol, corrected for its size, and set against HSE06's band edges", "program": "VASP 6.6.1 for the supercells and the alignment of the band edges, and our DFT code for the host's permittivities, gap in HSE06 and competing phases, with our own scripts for the search, the relaxations and the size correction", "known_error": "As it's run here, against 10 measured levels of interstitials (all in Si or Ge), this method was 0.08 eV off on average, or 7% of the gap (18% at worst), where guessing mid-gap is 27% off. Any that it didn't find in the gap (2) count as at its edge. That passed our mark. The tests of the method as it's run here weren't blind: the calculation, and our rules for which values count, were refined after results on those cases had been seen, though nothing was fitted to them. Formation energies were checked only for 8 interstitial 3d metals in Si, and were 0.43 eV (16%) from measured ones on average, and mostly too low.", "formation_energies": "They are VASP's, and aren't shifted to our DFT code's, since no repeat in that code gave one. Only one of the host's elements is set by our DFT code's formation energy of the host. VASP's PAW files here are lighter, and on 247 binary compounds such files' formation energies differed from our DFT code's by 2% on average, but by up to 0.6 eV an ion in oxides."}, "values": {"stable_charges": null, "transition_levels": null, "formation_energy_with_fermi_level_at_valence_band_top_eV": null, "formation_energy_with_fermi_level_in_mid_gap_eV": null}}, "HSE06": {"method": {"name": "HSE06 supercell at one k-point, with the atoms relaxed from where r²SCAN left them after a search in PBEsol, and corrected for its size", "program": "Our DFT code, after the semilocal runs in VASP 6.6.1, with our own scripts for the search, the relaxations and the size correction", "known_error": "As it's run here, against 9 measured levels of interstitials (all in Si or Ge), this method was 0.13 eV off on average, or 12% of the gap (28% at worst), where guessing mid-gap is 26% off. Any that it didn't find in the gap (2) count as at its edge. That missed our pass mark, since it lacked over a fifth of the levels. It gave no value for 1 more. The tests of the method as it's run here weren't blind: the calculation, and our rules for which values count, were refined after results on those cases had been seen, though nothing was fitted to them."}, "values": {"stable_charges": null, "transition_levels": null}}, "DD-RSH-CAM": {"method": {"name": "DD-RSH-CAM supercell at one k-point, with the atoms relaxed from where r²SCAN left them after a search in PBEsol, and corrected for its size", "program": "Our DFT code, after the semilocal runs in VASP 6.6.1, with our own scripts for the search, the relaxations and the size correction", "known_error": "As it's run here, against 9 measured levels of interstitials (all in Si or Ge), this method was 0.23 eV off on average, or 20% of the gap (54% at worst), and mostly too high, where guessing mid-gap is 26% off. Any that it didn't find in the gap (2) count as at its edge. That missed our pass mark, since it lacked over a fifth of the levels. It gave no value for 1 more. The tests of the method as it's run here weren't blind: the calculation, and our rules for which values count, were refined after results on those cases had been seen, though nothing was fitted to them."}, "values": {"stable_charges": null, "transition_levels": null}}}, "explaining_quantities": {"about": "These are for the first supercell, and the charges that came out stable, except those whose energy is only an estimate. Each functional relaxes from the last one's structure, and stops once it's predicted to gain under 8 meV more (16 in r²SCAN, after its first step), so distances may be a few hundredths of an Å off its own minimum, or still the last one's. One k-point can split bonds that should be equal, by as much as 6% for a soft centre in a narrow gap, and so a splitting of that size doesn't show a real distortion. A guest's move off its site may be false too. Orbitals are Kohn–Sham ones at the supercell's one k-point, which misses the band edges, and count from that functional's own valence-band top with no correction for the cell's charge, so they aren't transition levels. The nearest atoms needn't all be bonded.", "host_band_edges_on_r²SCAN's_structure_with_the_mean_potentials_aligned": {"r²SCAN": {"valence_band_top_eV": 0.0, "conduction_band_bottom_eV": 4.24}, "HSE06": {"valence_band_top_eV": -0.88, "conduction_band_bottom_eV": 4.61}}, "r²SCAN": {"moments_and_shares": "within VASP's atomic spheres", "by_charge": {"+5": {"is_settled": false, "nearest_atoms_Å": {"O": [1.5, 1.53, 1.56, 1.65]}, "largest_move_of_a_host_atom_Å": 1.49, "the_cell's_moment_μB": 0, "highest_filled_orbital": {"eV": 0.36, "percent_on_the_guest": 0}, "lowest_empty_orbital": {"eV": 3.87, "percent_on_the_guest": 2}}, "+4": {"is_settled": false, "nearest_atoms_Å": {"O": [1.53, 1.55, 1.56, 1.57]}, "largest_move_of_a_host_atom_Å": 1.24, "the_cell's_moment_μB": 1, "moment_on_the_guest_μB": 0.0, "highest_filled_orbital": {"eV": 1.92, "percent_on_the_guest": 0}, "lowest_empty_orbital": {"eV": 3.26, "percent_on_the_guest": 0}}, "+2": {"is_settled": false, "nearest_atoms_Å": {"O": [1.61, 1.62, 1.73, 2.5]}, "largest_move_of_a_host_atom_Å": 1.62, "the_cell's_moment_μB": 1, "moment_on_the_guest_μB": 0.04, "highest_filled_orbital": {"eV": 2.12, "percent_on_the_guest": 12}, "lowest_empty_orbital": {"eV": 3.19, "percent_on_the_guest": 6}}, "+1": {"is_settled": false, "nearest_atoms_Å": {"O": [1.54, 1.54], "Ge": [2.34, 2.35]}, "largest_move_of_a_host_atom_Å": 1.3, "the_cell's_moment_μB": 0, "highest_filled_orbital": {"eV": 0.83, "percent_on_the_guest": 10}, "lowest_empty_orbital": {"eV": 4.27, "percent_on_the_guest": 8}}, "-1": {"is_settled": false, "nearest_atoms_Å": {"O": [1.54, 2.71], "Ge": [2.23, 2.25]}, "largest_move_of_a_host_atom_Å": 1.82, "the_cell's_moment_μB": 0, "highest_filled_orbital": {"eV": 2.25, "percent_on_the_guest": 32}, "lowest_empty_orbital": {"eV": 4.63, "percent_on_the_guest": 2}}}}, "HSE06": {"moments_and_shares": "Hirshfeld's and Voronoi's, in our DFT code", "by_charge": {"+5": {"is_settled": false, "nearest_atoms_Å": {"O": [1.5, 1.53, 1.56, 1.65]}, "largest_move_of_a_host_atom_Å": 1.52, "the_cell's_moment_μB": 0, "highest_filled_orbital": {"eV": 0.3, "percent_on_the_guest": 0}, "lowest_empty_orbital": {"eV": 5.38, "percent_on_the_guest": 2}}, "+4": {"is_settled": false, "nearest_atoms_Å": {"O": [1.53, 1.54, 1.56, 1.56]}, "largest_move_of_a_host_atom_Å": 1.27, "the_cell's_moment_μB": 1, "moment_on_the_guest_μB": 0.01, "highest_filled_orbital": {"eV": 2.31, "percent_on_the_guest": 1}, "lowest_empty_orbital": {"eV": 4.52, "percent_on_the_guest": 1}}, "+3": {"is_settled": false, "nearest_atoms_Å": {"O": [1.61, 1.67, 1.74, 2.55]}, "largest_move_of_a_host_atom_Å": 1.76, "the_cell's_moment_μB": 0, "highest_filled_orbital": {"eV": 1.46, "percent_on_the_guest": 46}, "lowest_empty_orbital": {"eV": 5.54, "percent_on_the_guest": 2}}, "+2": {"is_settled": false, "nearest_atoms_Å": {"O": [1.62, 1.62, 1.74, 2.55]}, "largest_move_of_a_host_atom_Å": 1.54, "the_cell's_moment_μB": 1, "moment_on_the_guest_μB": 0.04, "highest_filled_orbital": {"eV": 2.58, "percent_on_the_guest": 13}, "lowest_empty_orbital": {"eV": 4.57, "percent_on_the_guest": 5}}, "+1": {"is_settled": false, "nearest_atoms_Å": {"O": [1.54, 1.54], "Ge": [2.34, 2.34]}, "largest_move_of_a_host_atom_Å": 1.29, "the_cell's_moment_μB": 0, "highest_filled_orbital": {"eV": 1.17, "percent_on_the_guest": 19}, "lowest_empty_orbital": {"eV": 5.67, "percent_on_the_guest": 18}}, "-1": {"is_settled": false, "nearest_atoms_Å": {"O": [1.55, 2.76], "Ge": [2.23, 2.25]}, "largest_move_of_a_host_atom_Å": 1.82, "the_cell's_moment_μB": 0, "highest_filled_orbital": {"eV": 2.77, "percent_on_the_guest": 42}, "lowest_empty_orbital": {"eV": 6.19, "percent_on_the_guest": 2}}}}, "DD-RSH-CAM": {"moments_and_shares": "Hirshfeld's and Voronoi's, in our DFT code", "by_charge": {"+5": {"is_settled": false, "nearest_atoms_Å": {"O": [1.49, 1.51, 1.54, 1.62]}, "largest_move_of_a_host_atom_Å": 1.53, "the_cell's_moment_μB": 0, "highest_filled_orbital": {"eV": 0.36, "percent_on_the_guest": 0}, "lowest_empty_orbital": {"eV": 8.14, "percent_on_the_guest": 3}}, "+4": {"is_settled": false, "nearest_atoms_Å": {"O": [1.51, 1.52, 1.54, 1.54]}, "largest_move_of_a_host_atom_Å": 1.35, "the_cell's_moment_μB": 1, "moment_on_the_guest_μB": 0.01, "highest_filled_orbital": {"percent_on_the_guest": 1}, "lowest_empty_orbital": {"eV": 7.28, "percent_on_the_guest": 1}}, "+1": {"is_settled": false, "nearest_atoms_Å": {"O": [1.52, 1.52], "Ge": [2.34, 2.33]}, "largest_move_of_a_host_atom_Å": 1.31, "the_cell's_moment_μB": 0, "highest_filled_orbital": {"eV": 1.68, "percent_on_the_guest": 23}, "lowest_empty_orbital": {"eV": 8.35, "percent_on_the_guest": 22}}, "-1": {"is_settled": false, "nearest_atoms_Å": {"O": [1.54, 2.79], "Ge": [2.23, 2.24]}, "largest_move_of_a_host_atom_Å": 1.85, "the_cell's_moment_μB": 0, "highest_filled_orbital": {"percent_on_the_guest": 48}, "lowest_empty_orbital": {"eV": 9.01, "percent_on_the_guest": 2}}}}}, "structure": {"host": {"relaxed_in": "r²SCAN", "relaxed_by": "our DFT code", "cell": {"a": 4.988, "c": 5.674}, "sites": [["Ge", "3a", 0.4511, 0, "1/3"], ["O", "6c", 0.093, 0.6968, 0.4232]], "starting_structure": "a measured one from the Crystallography Open Database"}, "defect_in_r²SCAN": {"supercell_vectors_Å": [[-4.988, -8.639, 0.0], [-9.975, 0.0, 0.0], [0.0, 0.0, -11.349]], "the_16_nearest_atoms_from_the_guest_by_charge_Å": {"+5, not settled": [["O", -1.17, 0.67, -0.66], ["O", 0.34, 0.78, 1.28], ["O", 1.11, -0.07, -1.09], ["O", -0.44, -1.53, 0.43], ["Ge", 0.63, 0.14, -2.87], ["O", 2.65, -0.35, 1.22], ["Ge", -2.96, 0.71, -0.23], ["Ge", 1.04, 2.5, 1.43], ["Ge", -1.99, -1.6, 1.83], ["O", -0.52, -1.16, -2.97], ["O", -3.04, -0.38, 1.18], ["Ge", 0.15, -3.32, -0.17], ["O", 2.45, 2.36, 0.35], ["O", -0.8, -1.33, 3.06], ["O", 1.83, -3.14, -0.6], ["O", -0.09, 1.63, -3.33]], "+4, not settled": [["O", 0.14, 1.08, -1.08], ["O", 0.82, 0.49, 1.22], ["O", 0.43, -1.44, -0.43], ["O", -1.48, -0.34, 0.38], ["Ge", -1.26, -2.14, -0.07], ["Ge", -1.41, 1.72, -1.87], ["Ge", 2.21, -0.57, 1.88], ["O", -2.07, 0.21, -2.41], ["O", -2.03, 2.5, -0.42], ["O", 3.18, -0.6, 0.42], ["O", 1.22, -1.9, 2.41], ["Ge", 2.08, 2.58, 0.7], ["O", -1.9, -2.73, -1.56], ["O", -1.45, -3.08, 1.38], ["O", -1.95, 0.39, 3.29], ["O", 1.33, -1.43, -3.31]], "+2, not settled": [["O", 1.18, 1.08, -0.1], ["O", -0.47, 0.1, 1.55], ["O", -1.07, 1.19, -0.66], ["O", 1.62, -1.41, 1.28], ["Ge", 0.17, 2.72, -0.21], ["Ge", 0.47, -1.06, 2.56], ["O", -1.1, -2.71, 0.22], ["O", 1.96, -0.7, -2.15], ["Ge", -2.82, 1.17, -1.15], ["O", -0.45, -2.2, -2.58], ["Ge", 0.59, -0.97, -3.26], ["Ge", -0.22, -3.28, -1.21], ["O", -0.79, 3.21, 1.17], ["O", -0.42, 0.46, -3.51], ["Ge", 2.95, 0.72, -2.06], ["O", -3.25, -0.43, -1.75]], "+1, not settled": [["O", 0.05, -0.88, 1.26], ["O", 0.73, -0.52, -1.26], ["Ge", 1.41, 1.77, 0.6], ["Ge", -2.24, -0.31, -0.61], ["O", -0.41, -3.03, -0.38], ["O", 2.83, -1.17, 0.38], ["O", -2.62, -1.58, 0.59], ["O", 2.69, 1.46, -0.62], ["O", 0.32, 3.12, 0.32], ["O", -2.87, 1.31, -0.34], ["Ge", 1.04, -0.85, -3.05], ["Ge", 0.21, -1.34, 3.06], ["Ge", -1.47, -2.88, 1.02], ["Ge", 3.24, -0.18, -1.04], ["O", -2.58, -0.85, -2.27], ["O", 2.06, 1.82, 2.25]], "-1, not settled": [["O", -1.06, -0.68, -0.9], ["Ge", 1.76, 0.82, -1.11], ["Ge", 0.9, -1.78, 1.04], ["O", -2.33, 1.34, 0.37], ["O", 0.86, 2.32, -1.54], ["O", 0.04, 2.65, 1.36], ["O", 0.15, -1.4, 2.66], ["O", 2.81, 1.06, 0.34], ["O", 0.19, -3.29, 0.38], ["O", -2.4, -1.85, 1.43], ["Ge", -1.61, -1.16, -2.71], ["O", 0.09, -0.98, -3.23], ["Ge", -1.64, 2.87, 0.88], ["Ge", -3.24, 0.82, -1.06], ["Ge", -1.57, -1.29, 2.89], ["O", -2.5, 0.41, -2.61]]}}}, "notes": {"on all the methods": ["Charges from +5 to −3 were calculated, in a supercell of 72 atoms whose images lie 10.0 Å apart. There, at one mean-value k-point, away from Γ, VASP relaxed 52 defect structures with PBEsol, and then, with r²SCAN, the best at each charge that the defect held. A relaxation stops, often at its first step in the second functional, once it is predicted to gain under 4 meV more in the first or 8 meV in the second (16 after its first step), and that gain is counted. One that runs out of steps may have up to 50 meV left. The size correction (after Kumagai and Oba) uses a static permittivity of 5.9 to 6.0 by axis.", "Only its likeliest places were calculated, so a lower one may have been missed.", "A guest that takes a host atom's site, and leaves that atom between the others, can count as this defect too, but the search often misses such forms. The values aren't compared with those of the two as separate defects, which may cost less.", "Only the nearest neighbours are listed, so longer bonds may be left out.", "Every value leaves out spin–orbit coupling, which in r²SCAN hardly changes the host's gap.", "The host was relaxed with its symmetry kept. On a coarser k-mesh that both codes took, VASP's gap with the supercell's PAW files differs from our DFT code's in HSE06 by −0.032 eV (−0.6%), and in DD-RSH-CAM by −0.039 eV (−0.5%).", "DD-RSH-CAM's share of exact exchange comes from the electronic permittivity in r²SCAN, and wasn't made self-consistent. Fitted to the screening in the random-phase approximation on r²SCAN's bands, its inverse range is 1.37 Å⁻¹.", "The search can miss a lower structure. In the quickest 59 settled defects of a random sample, twelve further random starting structures at each charge that they held lowered the least energy at some Fermi level by over 0.1 eV in 8, in r²SCAN's first supercell, and by up to 1.3 eV (26% of that gap). This record's search had no such random structures.", "To scale any error here, 0.1 eV is 1.8% of this crystal's gap in HSE06. The tests and other runs of ours that the methods' notes cite mostly used earlier builds of the programs."], "on r²SCAN": ["The band edges are HSE06's, by our DFT code, 5.5 eV apart, with the top placed by VASP. Aligned by the mean electrostatic potential, HSE06's valence-band top lies 0.88 eV below r²SCAN's, and its conduction-band bottom 0.37 eV above r²SCAN's, whose gap is 4.24 eV with the supercell's settings. Unless it is said below, a deep level stays put while those edges move, so its depth changes by that edge's shift.", "The defect's levels aren't settled, since at a charge of +5 a rearrangement reached the far half of the cell. Started from the same rearrangement, the perfect supercell gains nothing that matters in PBEsol, so the rearrangement is the defect's own, and reaches too far for this cell.", "The study goes on without counting those runs of the defect, so none of the numbers below is settled. It takes more than one electron at once (negative U), and there the charge 0 lies 0.54 eV higher.", "At a charge of −1, it has 1 O at 1.54 Å, and one O atom has moved 1.8 Å off its site. At a charge of +1, it has 2 O at 1.54 Å, and 2 O atoms have moved 1.3 Å off their sites. At a charge of +2, with one unpaired electron and 59% of the atoms' spin on one Ge and one O, it has 3 O at 1.61 to 1.73 Å, and one Ge atom has moved 1.6 Å away from it. At a charge of +4, with one unpaired electron and 42% of the atoms' spin on one Ge, it has 4 O at 1.53 to 1.57 Å, and 3 Ge atoms have moved 1.1 to 1.2 Å away from it. At a charge of +5, it has 4 O at 1.50 to 1.65 Å, and 3 Ge atoms have moved 1.2 to 1.5 Å away from it.", "At a charge of +2 the defect can capture a hole from the valence-band top, which frees 2.80 eV. Its luminescence isn't settled, since its levels aren't, so these numbers are only for information. The atoms then move, by 7.6 amu^½ Å in mass-weighted distance, and give 1.74 eV to phonons, so the emission peaks at 1.06 eV. Of that relaxation, 0.41 eV is the correction for the cell's size, mostly for the ions' polarisation beyond it. The motion and its forces are only those within the cell. By the forces that set off that motion, the phonons' mean energy is 44 meV, and so the Huang–Rhys factor is 40. That makes the band 0.65 eV wide at half its height in the cold, and 0.78 eV at 300 K. The two states' parabolas cross 0.16 eV up, which is the classical barrier to capture without light. Any error in HSE06's gap passes into these energies. This capture is at the level (+3/+2), 2.80 eV above the valence-band top and 2.69 eV below the conduction-band bottom. That isn't among the levels above, since the state at a charge of +3 misses being stable by 0.05 eV where it comes nearest. In that state, it has 3 O at 1.62 to 1.76 Å, and 2 Ge atoms have moved 1.3 to 1.7 Å away from it.", "At a charge of +5 and +3 at least one starting structure didn't settle, or moved atoms too far out for this cell, and is left out. At a charge of +5 the correction for the cell's size is 6.1 eV. It takes the charge as a point, and hasn't been tested here at so high a charge, so what rests on that state is less sure than usual.", "These further numbers aren't settled. Another state at a charge of +5 isn't counted, since a rearrangement reached the far half of the cell. If it is counted, then by r²SCAN's own states, at +5, +4, +3, +2, +1, 0 and −1, (+5/+4) lies 2.02 eV above the valence-band top.", "The formation energies count from the elements at 0 K, and not from a real growth, since a compound that limits that is held out so that predictions can be checked on it. So they don't tell how readily the defect forms, and may be below zero."], "on HSE06": ["The defect's levels aren't settled, since at a charge of +5 a rearrangement reached the far half of the cell. Started from the same rearrangement, the perfect supercell gains nothing that matters in PBEsol, so the rearrangement is the defect's own, and reaches too far for this cell. The study goes on without counting those runs of the defect, so none of the numbers below is settled.", "Our DFT code then relaxed the perfect cell and eight of the defect's structures in HSE06, on the same lattice. The perfect cell's atoms moved by up to 0.06 Å, which gained 0.86 eV, and the defect's structures were given the same moves beforehand. The valence-band top and the gap of 5.58 eV are HSE06's by our DFT code for the crystal's own cell, whose atoms were relaxed likewise, but on a k-mesh and with its symmetry kept. That widened the gap by 0.10 eV.", "At each structure's end our DFT code searched for a lower electronic state, with the net spin free. The atoms were held in that search, so it can miss a state that is lower only once they have moved. For the states that count it found none more than 0.03 eV lower.", "It takes more than one electron at once (negative U), and there the charge 0 lies 0.68 eV higher.", "At a charge of −1, it has 1 O at 1.55 Å, and one O atom has moved 1.8 Å off its site. At a charge of +1, it has 2 O at 1.54 Å, and 2 O atoms have moved 1.3 Å off their sites. At a charge of +2, with one unpaired electron and 46% of the atoms' spin on one Ge, it has 3 O at 1.62 to 1.74 Å, and 2 Ge atoms have moved 1.3 to 1.5 Å away from it. At a charge of +3, it has 3 O at 1.61 to 1.74 Å, and 2 Ge atoms have moved 1.4 to 1.8 Å away from it. At a charge of +4, with one unpaired electron and 46% of the atoms' spin on one Ge, it has 4 O at 1.53 to 1.56 Å, and 3 Ge atoms have moved 1.1 to 1.3 Å away from it.", "The defect's own relaxation in HSE06 gained 0.44 eV at +5, 0.22 eV at +4, 0.26 eV at +3, 0.21 eV at +2, 0.08 eV at +1, 0.09 eV at 0 and 0.15 eV at −1.", "At a charge of +3 the defect can capture a hole from the valence-band top, which frees 2.80 eV. Its luminescence isn't settled, since its levels aren't, so these numbers are only for information. Of that relaxation, 1.26 eV is the correction for the cell's size, mostly for the ions' polarisation beyond it. The motion and its forces are only those within the cell. An atom moves by 1.5 Å or more, even to the nearest copy of the final structure. By the forces that set off that motion, the phonons' mean energy is 45 meV, and so the Huang–Rhys factor is 83. The two states' parabolas cross 0.06 eV up, which is the classical barrier to capture without light. Any error in HSE06's gap passes into these energies.", "At a charge of +5 and +3 at least one starting structure didn't settle, or moved atoms too far out for this cell, and is left out. At a charge of +5 the correction for the cell's size is 4.9 eV. It takes the charge as a point, and hasn't been tested here at so high a charge, so what rests on that state is less sure than usual.", "These further numbers aren't settled. Another state at a charge of +5 isn't counted, since a rearrangement reached the far half of the cell before the hybrid's own relaxation. If it is counted, then by HSE06's own states, at +5, +4, +3, +2, +1, 0 and −1, (+5/+4) lies 2.03 eV above the valence-band top."], "on DD-RSH-CAM": ["The defect's levels aren't settled, since at a charge of +5 a rearrangement reached the far half of the cell. Started from the same rearrangement, the perfect supercell gains nothing that matters in PBEsol, so the rearrangement is the defect's own, and reaches too far for this cell. The study goes on without counting those runs of the defect, so none of the numbers below is settled.", "Our DFT code then relaxed the perfect cell and eight of the defect's structures in DD-RSH-CAM, on the same lattice. The perfect cell's atoms moved by up to 0.12 Å, which gained 3.44 eV, and the defect's structures were given the same moves beforehand. The valence-band top and the gap of 8.38 eV are DD-RSH-CAM's by our DFT code for the crystal's own cell, whose atoms were relaxed likewise, but on a k-mesh and with its symmetry kept. That widened the gap by 0.43 eV. DD-RSH-CAM's share of exact exchange falls from 100% at short range to 34% at long range, which is the inverse of the crystal's electronic permittivity, and is half way between at 0.3 Å.", "At each structure's end our DFT code searched for a lower electronic state, with the net spin free. The atoms were held in that search, so it can miss a state that is lower only once they have moved. For the states that count it found none more than 0.03 eV lower.", "It takes more than one electron at once, but there the charge +3 lies 0.02 eV higher and +2 lies 0.07 eV higher, so near that a negative U isn't shown. (+1/−1) lies 5.68 eV above the valence-band top and 2.69 eV below the conduction-band bottom. It takes more than one electron at once (negative U), and there the charge 0 lies 0.82 eV higher.", "That puts (+5/+4) 3.79 eV, (+4/+2) 2.64 eV, (+2/+1) 2.56 eV and (+1/−1) 1.56 eV below HSE06's conduction-band bottom.", "At a charge of −1, it has 1 O at 1.54 Å, and one O atom has moved 1.9 Å off its site. At a charge of +1, it has 2 O at 1.52 Å, and 2 O atoms have moved 1.3 Å off their sites. At a charge of +4, with one unpaired electron and 49% of the atoms' spin on one Ge, it has 4 O at 1.51 to 1.54 Å, and 3 Ge atoms have moved 1.2 to 1.4 Å away from it. At a charge of +5, it has 4 O at 1.49 to 1.62 Å, and 3 Ge atoms have moved 1.3 to 1.5 Å away from it.", "The defect's own relaxation in DD-RSH-CAM gained 2.00 eV at +5, 1.00 eV at +4, 0.89 eV at +3, 0.68 eV at +2, 0.36 eV at +1, 0.36 eV at 0 and 0.52 eV at −1.", "Its luminescence isn't settled, since its levels aren't, so these numbers are only for information. Of that relaxation, 0.80 eV is the correction for the cell's size, mostly for the ions' polarisation beyond it. The motion and its forces are only those within the cell. An atom moves by 1.5 Å or more, even to the nearest copy of the final structure. By the forces that set off that motion, the phonons' mean energy is 44 meV, and so the Huang–Rhys factor is 78. That makes the band 0.92 eV wide at half its height in the cold, and 1.10 eV at 300 K. The two states' parabolas cross 0.11 eV up, which is the classical barrier to capture without light. Any error in DD-RSH-CAM's gap passes into these energies. That isn't among the levels above, since the state at a charge of +2 misses being stable by 0.07 eV where it comes nearest. In that state, with one unpaired electron and 51% of the atoms' spin on one Ge, it has 3 O at 1.58 to 1.73 Å, and 2 Ge atoms have moved 1.4 to 1.5 Å away from it.", "At a charge of +5 and +3 at least one starting structure didn't settle, or moved atoms too far out for this cell, and is left out. At a charge of +5 the correction for the cell's size is 4.9 eV. It takes the charge as a point, and hasn't been tested here at so high a charge, so what rests on that state is less sure than usual.", "These further numbers aren't settled. Another state at a charge of +5 isn't counted, since a rearrangement reached the far half of the cell before the hybrid's own relaxation. If it is counted, then by DD-RSH-CAM's own states, at +5, +4, +3, +2, +1, 0 and −1, (+5/+4) lies 3.65 eV above the valence-band top."]}, "run_times": ["HSE06 single point, with a search for lower states, in our DFT code, 2 runs (72 to 73 atoms): 205 to 294 s each on 8 vCPUs (AMD EPYC).", "HSE06 relaxation, with a search for lower states, in our DFT code, 10 runs (72 to 73 atoms): 194 to 2,060 s each on 8 vCPUs (AMD EPYC, Intel Xeon).", "HSE06 band edges of the host in our DFT code (9 atoms): 13 s on 16 vCPUs (AMD EPYC).", "HSE06 relaxation of the host's own cell in our DFT code (9 atoms): 27 s on 8 vCPUs (AMD EPYC).", "HSE06 band edges of the host in our DFT code (9 atoms): 71 s on 8 vCPUs (Intel Xeon).", "DD-RSH-CAM single point, with a search for lower states, in our DFT code, 2 runs (72 to 73 atoms): 363 to 1,549 s each on 8 vCPUs (AMD EPYC, Intel Xeon).", "DD-RSH-CAM relaxation, with a search for lower states, in our DFT code, 11 runs (72 to 73 atoms): 320 to 4,767 s each on 8 vCPUs (AMD EPYC, Intel Xeon).", "DD-RSH-CAM band edges of the host in our DFT code (9 atoms): 24 s on 16 vCPUs (AMD EPYC).", "DD-RSH-CAM relaxation of the host's own cell in our DFT code (9 atoms): 123 s on 8 vCPUs (Intel Xeon).", "DD-RSH-CAM band edges of the host in our DFT code (9 atoms): 52 s on 8 vCPUs (Intel Xeon)."]}